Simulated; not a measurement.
{"formula": "Sr4TiRuO8", "space_group": "Cmmm", "property": "dielectric response", "method": {"name": "PBEsol+U (U = 3.5 eV on Ru) perturbation theory, at 0 K, in its magnetic order", "program": "dft", "known_error": "In our tests of PBEsol on magnetic insulators, nearly all with a U, the electronic permittivity was typically 17% above the measured one (17 crystals, whose mean errors ran from 5 to 40%), and the static one typically 15% off, mostly too high, and at worst by about 43% (19, many measured at room temperature), but no tested crystal had a moment on a 4d or 5d metal."}, "notes": ["The indices and the reflectance, at normal incidence, hold well below the gap and above the vibrations, and the polarisability is by Clausius and Mossotti's relation. A single permittivity is a mean over directions, and the single index and the reflectance follow from the mean electronic permittivity. The principal indices are listed lowest first, and the birefringence is their spread.", "Tensors have x along a and y in the plane of a and b, and a Born tensor is that of the atom at its site's listed position, with a row for each direction of the field. An element's sites are numbered in the structure's order.", "The listed frequencies are harmonic, at Γ and transverse, with each degenerate set given once. Stability away from Γ wasn't calculated.", "The remaining notes are on the crystal's structure and ground state.", "r²SCAN can choose the wrong magnetic order, or give one to a crystal that really has none."], "caution": "Some of these results are doubtful; see the notes after them.", "values": {"static_permittivity": 28.9, "electronic_permittivity": 5.44, "ionic_permittivity": 23.4, "refractive_index": 2.33, "principal_refractive_indices": [2.281, 2.356, 2.358], "birefringence": 0.077, "reflectance_below_the_gap": 0.16, "electronic_polarisability_Å3_per_formula_unit": 26.9, "static_permittivity_tensor": [[34.6, 0, 0], [0, 16.5, 0], [0, 0, 35.6]], "electronic_permittivity_tensor": [[5.56, 0, 0], [0, 5.2, 0], [0, 0, 5.55]], "born_charges_e": [{"site": "Sr1", "mean": 2.51, "tensor": [[2.35, 0, 0], [0, 2.75, 0], [0, 0, 2.42]]}, {"site": "Sr2", "mean": 2.56, "tensor": [[2.46, 0, 0], [0, 2.83, 0], [0, 0, 2.4]]}, {"site": "Ti", "mean": 6.79, "tensor": [[7.62, 0, 0], [0, 5.06, 0], [0, 0, 7.7]]}, {"site": "Ru", "mean": 4.47, "tensor": [[4.42, 0, 0], [0, 4.65, 0], [0, 0, 4.34]]}, {"site": "O1", "mean": -2.72, "tensor": [[-2.16, 0, 0], [0, -3.84, 0], [0, 0, -2.16]]}, {"site": "O2", "mean": -2.46, "tensor": [[-1.76, 0, 0], [0, -3.85, 0], [0, 0, -1.77]]}, {"site": "O3", "mean": -2.76, "tensor": [[-3.46, 0, -1.85], [0, -1.37, 0], [-1.84, 0, -3.46]]}], "infrared_active_frequencies_cm-1": [101, 109, 136, 137, 141, 192, 203, 225, 243, 261, 267, 357, 360, 371, 391, 396, 458, 504, 590, 593], "permittivity_that_each_adds": [2.39, 4.3, 4.4, 0.04, 2.83, 1.14, 0.11, 0.61, 0.9, 0.02, 0.42, 0.99, 0.99, 1.97, 0.18, 0.18, 0.1, 0.47, 0.7, 0.69], "other_optical_frequencies_cm-1": [54, 86, 108, 108, 134, 142, 171, 200, 204, 232, 233, 306, 366, 375, 412, 493, 594, 698, 807], "highest_polar_longitudinal_frequency_cm-1": 747}, "structure": {"cell": {"a": 5.558, "b": 12.453, "c": 5.553}, "sites": [["Sr", "4i", 0, 0.3568, 0], ["Sr", "4j", 0, 0.1423, 0.5], ["Ti", "2a", 0, 0, 0], ["Ru", "2c", 0.5, 0, 0.5], ["O", "4i", 0, 0.1596, 0], ["O", "4j", 0, 0.3414, 0.5], ["O", "8o", 0.2461, 0, 0.2472]], "relaxed_in": "r²SCAN", "starting_structure": "a calculated one, made by putting other elements into a structure from the Materials Project or the Crystallography Open Database and relaxing it with the learned potential PET-OMat"}, "ground_state": {"method": "r²SCAN", "program": "dft", "energy_above_hull_meV_per_atom": 0, "magnetic_order": "antiferromagnetic"}, "notes_on_the_results": {"notes": ["In r²SCAN the gap is under 0.3 eV, so the crystal was relaxed again in PBEsol+U, with a U of 3.5 eV on Ru. These results are for that crystal, and the structure that is given is the one from which it began. The new cell is 1.6% smaller, and its gap on the k-mesh is 0.86 eV.", "The k-mesh may be coarse for the vibrations. It wasn't refined further, since a small error in their forces would change the static permittivity by under 4%.", "The least direct gap is only 0.88 eV in PBEsol+U, whose gaps are usually too narrow, so the electronic permittivity and the figures that grow with it may be too large. In our tests r²SCAN's ε∞ was 7% above measurement in GaAs, but 29% in Cu₂O, whose band edge has d states.", "Of the 23.4 that the ions add to the mean permittivity, 4.40 comes from the vibration at 136 cm⁻¹ (kinetic energy 44% Sr and 40% O), 4.30 from that at 109 cm⁻¹ (76% Sr and 21% O) and 2.83 from that at 141 cm⁻¹ (54% Sr, 30% O and 11% Ru). The lowest vibration that adds 0.1 or more is at 101 cm⁻¹ (89% Sr), and adds 2.39. The polar vibrations' mean frequency, weighted by what each adds and taken over inverse squares, is 147 cm⁻¹.", "The lowest optical vibration's kinetic energy is 66% O and 34% Sr, and the highest one's 100% O.", "With so narrow a gap the electronic permittivity can be far off.", "The structure's symmetry forbids piezoelectricity.", "The remaining notes are on the crystal's structure and ground state.", "Without a U, the gap in r²SCAN of a compound with moments on an open d shell can be several times too narrow.", "The ground state leaves out spin–orbit coupling, which is strong on Ru, and can change or remove the moments, and with them the order and any gap."]}, "run_times": {"this_property": ["r²SCAN+U single point (28 atoms, 24 k-points, spin-polarised): 41 s on 4 vCPUs (Intel Xeon).", "r²SCAN+U single point, 2 runs (28 atoms, spin-polarised): 42 s (100 k-points) and 44 s (128 k-points) on 16 vCPUs (Intel Xeon).", "r²SCAN+U relaxation (28 atoms, 60 k-points, spin-polarised, 4 steps): 35 s on 16 vCPUs (Intel Xeon).", "PBEsol+U single point, 2 runs (28 atoms, 24 k-points, spin-polarised): 29 to 40 s each on 4 vCPUs (Intel Xeon).", "PBEsol+U single point, 2 runs (28 atoms, spin-polarised): 18 s (128 k-points) and 37 s (100 k-points) on 16 vCPUs.", "PBEsol+U search for the lowest filling of the orbitals (28 atoms, 8 k-points, spin-polarised, light settings): 1.8 min on 4 vCPUs (Intel Xeon).", "PBEsol+U relaxation (28 atoms, 60 k-points, spin-polarised, 6 steps): 28 s on 16 vCPUs (Intel Xeon).", "PBEsol+U single point with band energies, 2 runs (28 atoms, 100 k-points, spin-polarised): 28 s (bands at 26 k-points) and 59 s (bands at 96 k-points) on 16 vCPUs (Intel Xeon).", "PBEsol+U DFPT Γ-point phonons, permittivity and Born charges with their ground state (28 atoms, 64 k-points, further k-points of its own for the field's response, spin-polarised): 13 min on 16 vCPUs (Intel Xeon).", "Together these used 5.1 vCPU-hours."]}}